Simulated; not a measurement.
{"formula": "CeIrI", "space_group": "P-3m1", "property": "magnetic ground state among collinear orders", "method": {"name": "r²SCAN+rVV10", "program": "dft", "known_error": "On compounds of Ce, Yb and the actinides in our tests, it told rightly whether a magnet has a net moment or is an antiferromagnet in 29 of 41, and gave moments to 30 of 43 that have no magnetic order. Its competing phases and elements may have used any of our builds. Put on one zero, their energies agreed within 0.13 meV per atom in nine of ten, but about one magnetic run in fifty ended in another state."}, "notes": ["The moments are spins alone, and a site's is that within a sphere whose radius is about 0.4 of its atom's shortest bond.", "The values with spin–orbit coupling rest on a further run, with no atom moved and the spins started along c. All the others leave it out. A small change in Ce's spin doesn't show that the coupling matters little.", "r²SCAN leaves the 4f electron of trivalent Ce at the Fermi level, which can make an insulator a metal. A partly filled 4f shell has several states in r²SCAN, and a calculation can end in one that is up to 0.1 eV per atom above the lowest.", "Without a U, r²SCAN+rVV10 can turn an insulating oxide or halide with moments into a metal.", "r²SCAN+rVV10 can give a metal moments that are too large, or that the real one lacks, and can choose the wrong order.", "The moment on Ce is the spin alone, without the orbital moment, which opposes the spin and is usually larger."], "caution": "Some of these results are doubtful; see the notes after them.", "values": {"magnetic_order": "antiferromagnetic", "kind_of_order_is_decided_in_this_method": false, "net_moment_μB_per_formula_unit": 0.0, "site_moments_μB": {"Ce": [0.99, -0.99], "Ir": [0.09, -0.09]}, "with_spin_orbit": {"sizes_of_spin_moments_μB": {"Ce": 0.97}}, "without_it_on_the_same_k_points": {"sizes_of_spin_moments_μB": {"Ce": 0.99}}, "list_of_orders": [{"order": "parallel spins", "energy_meV_per_magnetic_atom": 0}, {"order": "the ground state's order (spins opposed in none of the Ce–Ce pairs at 3.75 Å, none at 4.34 Å and all at 7.66 Å)", "energy_meV_per_magnetic_atom": 0.2}, {"order": "spins opposed in all of the Ce–Ce pairs at 3.75 Å, 2/3 at 4.34 Å and all at 7.66 Å", "energy_meV_per_magnetic_atom": 2.6}, {"order": "spins opposed in none of the Ce–Ce pairs at 3.75 Å, 2/3 at 4.34 Å and all at 7.66 Å", "energy_meV_per_magnetic_atom": 6.7}]}, "structure": {"cell": {"a": 4.338, "c": 11.415}, "sites": [["Ce", "2c", 0, 0, 0.1644], ["Ir", "2d", "1/3", "2/3", 0.0036], ["I", "2d", "1/3", "2/3", 0.6479]], "relaxed_in": "r²SCAN+rVV10", "starting_structure": "a calculated one, made by putting other elements into a structure from the Materials Project or the Crystallography Open Database and relaxing it with the learned potential PET-OMat"}, "ground_state": {"method": "r²SCAN+rVV10", "program": "dft", "energy_above_hull_meV_per_atom": 18}, "notes_on_the_results": {"notes": ["By their coarse meshes of k-points, the list's energies can be several meV off.", "The magnetic order is undecided, since the states that were compared may fill their orbitals differently. The values are for the one that ends lowest. Spins are parallel out to 7.51 Å, and opposed in all of the Ce–Ce pairs at 7.66 Å and in none at 8.40 Å. The spins form (001) layers 3.8 to 7.7 Å apart, two up and two down.", "This is the lowest state found from 11 collinear starts. The list's distances and energies, per Ce, are from rougher runs with fewer k-points, on the structure relaxed from parallel spins. With the full k-points, and relaxed only where that promised a gain, this state lies 242 meV per Ce below parallel spins. Relaxing this order promised next to no gain, so its structure is the one to which the parallel start relaxed. The list leaves out further states, from +131 up.", "In our runs on such 4f spins, the parallel order and the best opposed one mostly lie within a few meV, so a difference this large probably comes from another filling of the 4f orbitals. So the order is in doubt.", "Spin–orbit coupling takes the ground state's density of states at the Fermi level from 0.38 to 0.59 per eV per atom. So large a change may come from a sharp peak, and is then unreliable."]}}